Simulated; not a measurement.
{"material": "Pm-3n Mo₃Ga(110) on Pm-3m FeCo(110)", "family": "joints between two conductors", "design": {"substrate": "FeCo", "film": "Mo3Ga", "fit": 1}, "method": "One abrupt interface between two stoichiometric slabs in vacuum, at 0 K, with the film strained to the substrate. Indices are on the axes of each space group's standard setting. Each crystal was relaxed beforehand in r²SCAN+rVV10 in VASP. The learned potential PET-MAD ranked its faces and endings, and with D3 chose the arrangement, and but for magnetic metals and some other magnets set the film's thinning and inner displacements and each slab's far face, which DFT holds as they are. r²SCAN+rVV10 in our DFT code (PAW, 480 eV, dipole correction) relaxed up to 6 Å on each side of the interface, and the same atoms of each slab alone, for up to three pairs of endings. The values are those of the pair with the highest work of separation less the cost of its two cuts, which is the potential's less what the bare slabs gain in DFT.", "check_against_measurements": {"summary": "The works were compared with published values for 30 pairs. The 6 pairs of solid elements, whose values rest on estimated surface energies, were 0.27 J/m² off (root mean square), but the 24 of a metal on a carbide, nitride or boride, mostly measured as liquid drops and then raised by 28% (the median by which the solid metals' calculated surface energies exceed their liquids' measured surface tensions), were 1.3 J/m² too high on average, and their differences hardly beat predicting none (1.15 against 1.26 J/m²). The work functions of 41 faces, nearly all of elements, were 0.31 eV off, and 0.11 eV too low on average. Works between other compounds, and the distance, are unchecked. About a fifth of the library was added after this comparison: most of its magnets, ordered alloys and semimetals, every crystal of over 24 atoms, and those with Pr, Nd or a noble gas.", "properties": {"work of separation": {"bar": "missed, with an error in a change of 1.18 J/m², against a bar of 0.45 and 1.44 for predicting no change", "least_change_taken_as_resolved": "1.45 J/m²"}, "contact potential": {"bar": "missed, with an error in a change of 0.41 eV, against a bar of 0.30 and 0.82 for predicting no change", "least_change_taken_as_resolved": "0.45 eV"}}}, "warnings": ["Nothing tests how far the two crystals would react in time, or whether this interface could be grown. Other faces, endings or oxygen contents can give very different values."], "substrate": {"formula": "FeCo", "space_group": "Pm-3m", "lattice_lengths_A": [2.828, 2.828, 2.828], "face": "(110)", "cells_in_the_ending": 1, "outer_planes_before_relaxing": "FeCo, FeCo at 2.0 Å", "on_the_relaxed_bare_face": "each element's outermost atom lies at a depth of 0.0 Å for Fe and 0.1 Å for Co", "bare_work_function_eV": 5.03}, "film": {"formula": "Mo3Ga", "space_group": "Pm-3n", "lattice_lengths_A": [4.935, 4.935, 4.935], "face": "(110)", "cells_in_the_ending": 1, "outer_planes_before_relaxing": "Mo₂, Mo₂ at 0.9 Å, Mo₂ at 1.7 Å, Ga₂ at 2.6 Å", "on_the_relaxed_bare_face": "each element's outermost atom lies at a depth of 0.0 Å for Mo and 2.6 Å for Ga", "note": "The lattice lengths are the unstrained crystal's, and the bare levels the strained film's.", "bare_work_function_eV": 4.02}, "fit": "1 cell of Mo₃Ga(110) on 3 of FeCo(110), with [001] along [1-11], in 33.9 Å² and 68 atoms; the film is strained by −0.8% and −0.8% in the plane and +0.7% along its normal", "values": {"work_of_separation_J_per_m2": 4.57, "shortest_distance_across_A": 2.42, "contact_potential_eV": -1.01}, "standard_errors": {}, "definitions": {"work_of_separation_J_per_m2": "The energy to part the interface into two relaxed slabs, with the film still strained.", "shortest_distance_across_A": "The shortest distance between an atom of the substrate and one of the film.", "contact_potential_eV": "The film's work function less the substrate's, on the bare faces that join."}, "search": ["the learned potential PET-MAD, with D3's dispersion, relaxed 30 placings of 3 pairs of endings, and has a work of separation of 5.53 J/m² for this one", "FeCo ends, before relaxing and in one cell of its face, in FeCo, FeCo at 2.0 Å", "Mo₃Ga ends, before relaxing and in one cell of its face, in Mo₂, Mo₂ at 0.9 Å, Mo₂ at 1.7 Å, Ga₂ at 2.6 Å", "the potential has no spin, and was given Cr in place of Fe and Ni in place of Co", "in the search, ferromagnetic FeCo kept its bulk's structure throughout"], "other_endings": ["in the same DFT with Mo₃Ga ending in Ga, Mo₂ at 0.9 Å, Mo₂ at 1.7 Å, Mo₂ at 2.6 Å (the cut goes through a plane of Ga₂, and leaves it partly filled, with Ga), which ranks 0.70 J/m² behind: contact potential −0.34 eV and work of separation 3.87 J/m², with a bare work function of 4.69 eV for Mo₃Ga and Ga–Co nearest across (its joined cell's furthest atom, of Ga, moved 0.42 Å)"], "bonding": "shortest distance across 2.42 Å (Mo–Fe, the film's atom first); contacts within 1.17 times their covalent radii and 0.7 Å of both atoms' shortest: Mo–Fe 17.7 per nm² at 2.42–2.88 Å, Mo–Co 23.6 per nm² at 2.55–3.08 Å", "structure": {"cell_A": [[2.828, 3.999, 0.0], [-5.656, 3.999, 0.0], [0.0, 0.0, 38.4]], "symbols": "Fe Co Fe Co Fe Co Fe Co Fe Co Fe Co Fe Co Fe Co Fe Co Fe Co Fe Co Fe Co Fe Co Fe Co Fe Co Fe Co Fe Co Fe Co Ga Ga Mo Mo Mo Mo Mo Mo Ga Ga Mo Mo Mo Mo Mo Mo Ga Ga Mo Mo Mo Mo Mo Mo Ga Ga Mo Mo Mo Mo Mo Mo", "substrate_atoms": 36, "positions_from_the_learned_potential_A": [[-2.83, 6.0, 6.88], [-1.41, 4.0, 6.88], [-2.83, 4.0, 8.88], [-1.41, 6.0, 8.88], [-2.83, 6.0, 10.88], [-1.41, 4.0, 10.88], [-2.83, 4.0, 12.88], [-1.41, 6.0, 12.88], [-2.83, 6.0, 14.88], [-1.41, 4.0, 14.88], [-2.83, 4.0, 16.88], [-1.41, 6.0, 16.88], [0.0, 2.0, 6.88], [-4.24, 4.0, 6.88], [0.0, 0.0, 8.88], [1.41, 2.0, 8.88], [0.0, 2.0, 10.88], [-4.24, 4.0, 10.88], [0.0, 0.0, 12.88], [1.41, 2.0, 12.88], [0.0, 2.0, 14.88], [-4.24, 4.0, 14.88], [0.0, 0.0, 16.88], [1.41, 2.0, 16.88], [-0.0, 6.0, 6.88], [1.41, 4.0, 6.88], [0.0, 4.0, 8.88], [-1.41, 2.0, 8.88], [-0.0, 6.0, 10.88], [1.41, 4.0, 10.88], [0.0, 4.0, 12.88], [-1.41, 2.0, 12.88], [-0.0, 6.0, 14.88], [1.41, 4.0, 14.88], [0.0, 4.0, 16.88], [-1.41, 2.0, 16.88], [-0.73, 2.01, 31.52], [-2.1, 5.98, 31.52], [0.08, 4.44, 30.72], [-2.91, 3.55, 30.72], [-4.24, 5.99, 29.81], [-2.83, 7.99, 29.81], [-1.36, 5.46, 29.0], [-1.47, 2.53, 29.0], [-3.53, 3.99, 28.1], [0.71, 3.99, 28.1], [-2.83, 6.5, 27.25], [0.01, 1.49, 27.25], [-1.41, 3.99, 26.37], [0.0, 5.99, 26.38], [1.41, 3.49, 25.5], [-4.24, 4.49, 25.5], [-0.71, 1.99, 24.62], [-2.12, 5.99, 24.62], [0.0, 4.49, 23.75], [-2.83, 3.49, 23.75], [-4.24, 5.99, 22.88], [-2.83, 7.99, 22.87], [-1.42, 5.5, 21.99], [-1.41, 2.49, 21.99], [-3.5, 3.97, 21.18], [0.67, 4.02, 21.18], [-2.83, 6.48, 20.28], [0.0, 1.51, 20.28], [-1.42, 3.99, 19.26], [-0.0, 5.99, 19.34], [1.33, 3.65, 18.66], [-4.16, 4.34, 18.65]], "relaxed_positions_A": [[-2.83, 6.0, 6.88], [-1.41, 4.0, 6.88], [-2.83, 4.0, 8.88], [-1.41, 6.0, 8.88], [-2.83, 6.0, 10.88], [-1.41, 4.0, 10.88], [-2.82, 4.0, 12.87], [-1.4, 6.0, 12.87], [-2.79, 5.99, 14.87], [-1.41, 4.0, 14.88], [-2.78, 3.9, 16.87], [-1.52, 5.99, 17.07], [0.0, 2.0, 6.88], [-4.24, 4.0, 6.88], [0.0, 0.0, 8.88], [1.41, 2.0, 8.88], [0.0, 2.0, 10.88], [-4.24, 4.0, 10.88], [-0.0, -0.0, 12.87], [1.41, 2.0, 12.87], [-0.04, 2.01, 14.87], [-4.21, 3.99, 14.83], [-0.0, -0.0, 16.7], [1.41, 2.0, 16.64], [0.0, 6.0, 6.88], [1.41, 4.0, 6.88], [0.0, 4.0, 8.88], [-1.41, 2.0, 8.88], [0.0, 6.0, 10.88], [1.41, 4.0, 10.88], [-0.01, 4.0, 12.87], [-1.43, 2.0, 12.87], [-0.0, 6.0, 14.96], [1.38, 4.01, 14.83], [-0.05, 4.09, 16.88], [-1.3, 2.01, 17.07], [-0.73, 2.02, 31.62], [-2.1, 5.98, 31.62], [0.08, 4.44, 30.82], [-2.91, 3.55, 30.82], [-4.24, 6.0, 29.91], [-2.83, 8.0, 29.91], [-1.36, 5.46, 29.1], [-1.47, 2.54, 29.1], [-3.54, 4.0, 28.2], [0.71, 4.0, 28.2], [-2.83, 6.5, 27.35], [0.0, 1.5, 27.35], [-1.42, 3.99, 26.48], [-0.0, 5.99, 26.48], [1.41, 3.5, 25.6], [-4.24, 4.49, 25.6], [-0.71, 1.99, 24.72], [-2.12, 5.99, 24.72], [-0.01, 4.5, 23.85], [-2.82, 3.49, 23.85], [-4.24, 5.99, 22.98], [-2.83, 7.99, 22.97], [-1.41, 5.5, 22.09], [-1.42, 2.49, 22.09], [-3.52, 3.99, 21.24], [0.69, 4.0, 21.24], [-2.8, 6.49, 20.32], [-0.03, 1.5, 20.32], [-1.41, 4.0, 19.41], [-0.0, 5.99, 19.42], [1.38, 3.47, 18.72], [-4.21, 4.52, 18.72]], "largest_force_eV_per_A": 0.078}, "run_times": ["structure search with the learned potential PET-MAD and D3 (68 atoms): 142 s on 16 vCPUs (AMD EPYC).", "r²SCAN+rVV10 relaxation of a slab in our DFT code, 5 runs (32 to 68 atoms): 48 to 789 s each on 16 vCPUs (AMD EPYC, Intel Xeon).", "r²SCAN+rVV10 single point of a slab in our DFT code, 2 runs (68 atoms): 232 to 249 s each on 60 vCPUs (AMD EPYC, Intel Xeon).", "r²SCAN+rVV10 single point of a slab in our DFT code, 3 runs (32 to 36 atoms): 47 to 64 s each on 16 vCPUs (AMD EPYC, Intel Xeon)."]}